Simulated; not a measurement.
{"formula": "C4H16Br6N2Sn", "space_group": "Pnnm", "property": "Bader charges", "method": {"name": "r²SCAN+rVV10, with Bader's analysis of the density", "program": "our DFT code", "known_error": "In our tests on over 100 crystals, our DFT code's and VASP's mean charges of an element differed by 0.01 e in the median, and by about 0.3 e at most, in perchlorates, where our DFT code's match a calculation with all the electrons."}, "notes": ["Sites are numbered by element in the order of the structure's list, and are given only where an element's atoms differ by 0.05 e or more.", "A Bader charge is not an oxidation state: in a salt it's usually smaller, and in an alloy it also counts how the atoms share the space.", "Our own script averages the atoms' charges, and gives any maximum of the density on a bond between two like atoms of a non-metal or metalloid to those atoms.", "The values leave out spin–orbit coupling.", "The remaining notes are on the crystal's structure and ground state.", "In a crystal of molecules, the gap in r²SCAN+rVV10 was typically 35 to 45% narrower than by G₀W₀ in our tests."], "values": {"mean_charges_e": {"N": -1.1, "H": 0.17, "Sn": 1.81, "C": 0.26, "Br": -0.57}, "charges_of_unlike_sites_e": {"H1": 0.07, "H2": 0.08, "H3": 0.08, "H4": 0.46, "H5": 0.08}, "mean_basin_volumes_Å3": {"N": 10.4, "H": 5.7, "Sn": 14.4, "C": 9.9, "Br": 39.0}}, "structure": {"cell": {"a": 7.461, "b": 14.633, "c": 7.469}, "sites": [["N", "4g", 0.3188, 0.3668, 0], ["H", "4g", 0.0628, 0.4266, 0], ["H", "4g", 0.445, 0.7105, 0], ["H", "8h", 0.0806, 0.3213, 0.1195], ["H", "8h", 0.1417, 0.9044, 0.3907], ["H", "8h", 0.1286, 0.7397, 0.3809], ["Sn", "2a", 0, 0, 0], ["C", "4g", 0.1207, 0.3585, 0], ["C", "4g", 0.4117, 0.2772, 0], ["Br", "4g", 0.1856, 0.848, 0], ["Br", "8h", 0.21, 0.0664, 0.2495]], "relaxed_in": "r²SCAN+rVV10", "starting_structure": "a calculated one from the Materials Project"}, "ground_state": {"method": "r²SCAN+rVV10", "program": "our DFT code", "energy_above_hull_meV_per_atom": 61, "magnetic_order": "none"}, "run_times": {"this_property": ["Our DFT code, r²SCAN+rVV10 single point with Bader charges (58 atoms, 48 k-points): 29 s on 16 vCPUs (AMD EPYC)."]}}